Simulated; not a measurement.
{"formula": "ZnCO3", "space_group": "R-3c", "property": "the elastic constants, and the bulk, shear and Young's moduli", "method": {"name": "small strains, starting from the crystal as relaxed in vdW-DF3-opt2", "program": "VASP 6.6.1", "run_in": "vdW-DF3-opt2", "as_run": ["VASP strained the relaxed crystal, in vdW-DF3-opt2."], "by_quantity": ["bulk modulus: vdW-DF3-opt2, Hill's mean"], "in_general": "The cell is strained slightly along each independent direction, its atoms are relaxed, and the elastic constants are read from the stresses, in the ground state's own method and magnetic order. The moduli are Hill's means for a dense polycrystal at 0 K. They say how a perfect crystal gives at first, and nothing of when it yields or breaks. Our DFT code, VASP or ABINIT gives the forces and stresses, and our own scripts fit the constants to them. Outside our DFT code they also relax the atoms, and they correct VASP's stress for its cutoff."}, "notes": ["VASP strained the relaxed crystal, in vdW-DF3-opt2."], "values": {"bulk_modulus_in_GPa": 128, "shear_modulus_in_GPa": 55, "Young's_modulus_in_GPa": 144}, "structure": {"cell": {"a": 4.679, "c": 14.913}, "sites": [["Zn", "6b", 0, 0, 0], ["C", "6a", 0, 0, 0.25], ["O", "18e", 0.2764, 0, 0.25]], "relaxed_in": "vdW-DF3-opt2", "starting_structure": "a measured one from the Crystallography Open Database"}, "notes_on_the_results": {"notes": ["Elastic constants in GPa (atoms relaxed under strains of about 1%, x along a and y in the plane of a and b): C₁₁ = 252, C₁₂ = 113, C₁₃ = 79.0, C₃₃ = 153, C₄₄ = 43.3, C₁₄ = 8.2.", "A polycrystal, by Hill's mean: bulk modulus 128 GPa, shear modulus 54.9 GPa, Young's modulus 144 GPa, Poisson's ratio 0.31."]}, "run_times": {"this_calculation": ["The learned potential PET-OMat, finite-difference Hessian to precondition DFT's relaxation, 4 runs (10 atoms): 11 s each on 4 vCPUs (AMD EPYC), summing to 44 s.", "VASP, vdW-DF3-opt2 relaxation in a fixed cell for the elastic constants, 4 runs (10 atoms, 200 k-points): from 69 s (4 steps) to 2.1 min (3 steps) on 16 vCPUs (AMD EPYC), summing to 6.8 min.", "Together these used 1.9 vCPU-hours."]}}